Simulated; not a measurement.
{"formula": "Y4ZnAl", "space_group": "P4/mmm", "property": "Bader charges", "method": {"name": "r²SCAN, with Bader's analysis of the density", "program": "our DFT code", "known_error": "In our tests on over 100 crystals, our DFT code's and VASP's mean charges of an element differed by 0.01 e in the median, and by about 0.3 e at most, in perchlorates, where our DFT code's match a calculation with all the electrons."}, "notes": ["Sites are numbered by element in the order of the structure's list, and are given only where an element's atoms differ by 0.05 e or more.", "A Bader charge is not an oxidation state: in a salt it's usually smaller, and in an alloy it also counts how the atoms share the space.", "Our own script averages the atoms' charges, and gives any maximum of the density on a bond between two like atoms of a non-metal or metalloid to those atoms.", "Electrons between the atoms, as in an electride, count as an atom's unless the density has a maximum there.", "The remaining notes are on the crystal's structure and ground state.", "r²SCAN can give a metal moments that are too large, or that the real one lacks, and can choose the wrong order."], "values": {"mean_charges_e": {"Y": 0.94, "Zn": -1.69, "Al": -1.81}, "charges_of_unlike_sites_e": {"Y1": 0.98, "Y2": 0.9}, "mean_basin_volumes_Å3": {"Y": 23.2, "Zn": 30.5, "Al": 34.2}, "electrons_outside_the_atoms_per_formula_unit": 0.26}, "structure": {"cell": {"a": 3.59, "c": 12.433}, "sites": [["Y", "2g", 0, 0, 0.3519], ["Y", "2h", 0.5, 0.5, 0.1421], ["Zn", "1a", 0, 0, 0], ["Al", "1d", 0.5, 0.5, 0.5]], "relaxed_in": "r²SCAN", "starting_structure": "a calculated one from the Alexandria database"}, "ground_state": {"method": "r²SCAN", "program": "our DFT code", "energy_above_hull_meV_per_atom": 37, "magnetic_order": "antiferromagnetic"}, "notes_on_the_results": {"notes": ["The density has maxima away from the nuclei, whose 0.26 electrons per formula unit belong to no atom."]}, "run_times": {"this_property": ["Our DFT code, r²SCAN single point with Bader charges, 2 runs (12 atoms, 300 k-points, spin-polarised): 49 to 82 s each on 16 vCPUs (AMD EPYC)."]}}